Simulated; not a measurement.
{"formula": "RbBaCrF6", "space_group": "Imma", "property": "effective masses", "method": {"name": "r²SCAN+U without spin–orbit coupling or phonons, as the bare bands' conductivity masses, averaged over each edge's carriers at 300 K", "program": "The DFT code and BoltzTraP2 26.3.1"}, "notes": ["A carrier's mass is the harmonic mean over directions.", "The distance to the next band is the least at one k-point, among the states within 0.1 eV of the edge.", "A density-of-states mass is that of one band with both spins which would hold as many carriers.", "The moments are held in their order, which a real crystal may have lost at 300 K. Another order, even of nearly the same energy, can halve or double a heavy mass.", "Values are capped at 50 mₑ. A heavier mass is only rough, and the interpolation's noise can make it far too light.", "These masses can depend strongly on the U, and with the same U two codes differed by a quarter in one of our tests. Real carriers in such a crystal may hop as small polarons, which are left out.", "The remaining notes are on the crystal's structure and ground state.", "In our tests on five chlorides and bromides, the gap in r²SCAN with a U was up to 1.5 eV too narrow. We have tested no fluoride, whose gap may be several eV too narrow.", "r²SCAN+U can choose the wrong magnetic order, or give one to a crystal that really has none."], "caution": "Some of these results are doubtful; see the notes after them.", "values": {"electron_mass_mₑ": 2.1, "electron_masses_by_direction_mₑ": {"along a": 0.78, "along c": 11, "along b": 15}, "electron_density_of_states_mass_mₑ": 2.3, "effective_density_of_conduction_states_at_300_K_per_cm3": 9e+19, "conduction_bottom_at": "Γ", "distance_to_the_next_conduction_band_of_its_spin_eV": 1.26, "distance_to_the_conduction_bottom_of_the_other_spin_eV": 1.34, "hole_mass_mₑ": "over 50", "hole_masses_by_direction_mₑ": {"along b": "over 50", "along c": "over 50", "along a": "over 50"}, "hole_density_of_states_mass_mₑ": 25, "effective_density_of_valence_states_at_300_K_per_cm3": 3.2e+21, "valence_top_at": "Γ", "distance_to_the_next_valence_band_of_its_spin_eV": 0.0, "distance_to_the_valence_top_of_the_other_spin_eV": 1.46}, "structure": {"cell": {"a": 7.508, "b": 8.505, "c": 10.164}, "sites": [["Rb", "4e", 0, 0.25, 0.5878], ["Ba", "4a", 0, 0, 0], ["Cr", "4c", 0.25, 0.25, 0.25], ["F", "4e", 0, 0.25, 0.1895], ["F", "4e", 0, 0.25, 0.8643], ["F", "16j", 0.2056, 0.0932, 0.378]], "relaxed_in": "r²SCAN+U (U = 1 eV on Cr)", "starting_structure": "a calculated one from the Alexandria database"}, "ground_state": {"method": "r²SCAN+U", "program": "dft", "energy_above_hull_meV_per_atom": 54, "magnetic_order": "ferromagnetic", "kind_of_order_is_decided_in_this_method": false}, "notes_on_the_results": {"notes": ["Holes, whose edge lies at Γ: 130 mₑ along b, 350 along c and 960 along a, with a harmonic mean of 260. Their density-of-states mass, that of one band with both spins which would hold as many carriers as all their valleys do, is 25.5 mₑ. At the edge's own wavevector, the next band of its spin lies 0.02 eV lower. Among the states within 0.1 eV of the edge, that vertical distance falls to zero. The other spin's edge lies about 1.46 eV lower.", "A check of the slopes at some points suggests that the interpolation makes the holes about 8% too heavy.", "The remaining notes are on the crystal's structure and ground state.", "The magnetic order is undecided, since the lowest states are too close to rank with confidence.", "The gap depends on the order: in r²SCAN+U and on the same k-points, another state, with opposed spins and no net moment, has a gap that is 0.07 eV wider."], "on_the_method": {"known_error": "We have no test on magnets or on bands as narrow as its holes', whose masses depend strongly on the functional and the U, and whose real carriers often hop as small polarons."}}, "run_times": {"this_property": ["r²SCAN+U single point with band energies, 5 runs (18 atoms, 128 k-points, spin-polarised): from 25 s (bands at 38 k-points) to 81 s (bands at 320 k-points) on 16 vCPUs (Intel Xeon), summing to 4.3 min.", "BoltzTraP2, band interpolation and Boltzmann transport (18 atoms, 7 bands, 215 irreducible k-points): 8 s on 4 vCPUs (AMD EPYC).", "Together these used 70 vCPU-minutes."]}}